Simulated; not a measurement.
{"subject": "A step of wet etching: the Si–O bond of Si(OH)₂F–OSiH₃, attacked in water by HF, with 2 further water molecules", "context": "The cluster is a free molecule that stands for one site of SiO₂, with no lattice to hold it. The etchant is met in dilute HF. Clusters and etchants are crossed systematically, so this needn't be a workable etch, and one step's rate isn't a film's etch rate.", "cluster_smiles": "O[Si:1](O)(F)[O:2][SiH3]", "etchant_smiles": "[FH:3]", "numbered_atoms": "1 is the centre, 2 leaves it, and 3 or an atom like it attacks. Protons on N, O, S and halogens are free to move, so the names are of the starting forms.", "total_charge": 0, "method": {"search": "A learned potential (OrbMol-v2), with a correction for the solvent that we fitted to DFT, searched at random for the complexes, intermediates and saddles, with protons passing directly or by way of the other molecules. It kept only paths on which the named etchant breaks the named bond, though a water may bind the centre too, and which leave the cluster's other bonds whole. So an attack by another of the molecules, on another bond or on a capping group may be faster. Most of that search ran on a quicker network that we taught to copy the potential, which then refined the lowest. All structures are closed shells, so no path by way of radicals, or of the solid's own electrons and holes, was searched.", "structures_and_vibrations": "B3LYP-D4 in PySCF, in a C-PCM continuum of water with SMD's radii (but at least 2 Å for metals), then converged the lowest candidates, followed each saddle downhill to both its ends by relaxations in short steps, and gave the vibrations, by differences of its forces. Its basis is def2-SVP on H to F, and def2-TZVP on heavier atoms without the main groups' f functions, with diffuse functions on N, chalcogens and halogens. Every structure, vibration and energy here is from DFT or beyond. ", "energies": "Final energies are single points by PySCF, in the def2-TZVPD basis with density fitting, in SMD's continuum of water at 25 °C, with SMD18's radii for Br and I and at least 2 Å for each metal. Elements past Kr have def2's scalar-relativistic core potentials, and there is no other relativity, no spin–orbit coupling and no counterpoise correction. The second continuum is C-PCM, with 1.2 times the van der Waals radii (1.32 Å for H, and at least 2.4 Å for metals) and no surface tensions. The values in a vacuum are on the same structures. There most ions with two or more negative charges don't bind their last electrons, which only the basis holds in. CCSD(T) is a composite estimate of its basis limit in a vacuum, with ωB97M-V's solvation energy added: Hartree–Fock in quadruple zeta, MP2's correlation extrapolated from triple and quadruple zeta (both by PySCF), and Psi4's DLPNO-CCSD(T) less its local MP2 in triple zeta, with its normal cut-offs, but for a tight one on pairs and looser ones on triples. The bases are jun-cc-pV(n+d)Z for H, B to F and Al to Cl, cc-pwCVnZ for the d block, and aug-cc-pwCVnZ less its highest diffuse shell for the heavier p block, with core potentials from Cu on. The d block's outer cores and the heavier p block's d shells are correlated, and other cores are frozen. On 14 small reactions of ours, the local approximation was 0.014 eV (0.6% of their mean size) from canonical CCSD(T) on average, and at most 0.04 eV (3%), and bound every complex a little too weakly.", "charges_and_bond_orders": "Charges, Wiberg's bond orders (both in intrinsic atomic orbitals) and frontier levels are ωB97M-V's in SMD. Atoms are numbered by their lines in that point's own structure, and angles are in degrees.", "free_energies": "A free energy adds to each method's energy the zero-point and thermal terms of a rigid rotor and harmonic oscillator, with Grimme's free-rotor entropy for soft modes, at 1 mol/L. Each state is the lowest arrangement that was found for it, with no symmetry number or entropy of conformers, so values are for one bond. Changes of conformer and of hydrogen bonds, the moves of protons away from an intermediate's centre or within the reactants' and products' complexes, and a metal's uptake of water are all taken to be fast.", "barriers_and_rates": "The barrier is the largest rise in free energy along the path, from the separate reactants, their complex, or any intermediate that is reached before that rise's top. B3LYP-D4, with estimated thermal terms, judges which minima off the path are so reached. But where such a minimum seemed deep enough to raise the barrier, and its way in lay within about 30 kJ/mol of that top, ωB97M-V at 25 °C settles it for all methods. Every method's barrier is along the path that is lowest by ωB97M-V, which needn't be its own lowest. Rates are Eyring's, with no tunnelling or recrossing. The continuum is that of pure water at 25 °C at every temperature, which is a rough stand-in for a hot or concentrated bath, and its own entropy is counted in the energy. Bringing molecules together costs a gas's entropy here, so a barrier from the separate reactants probably grows too fast with temperature, by roughly 15 kJ/mol in 100 K, and these rates give no reliable activation energy."}, "known_errors": "These calculations missed their check against measurements, in every method. On 31 measured rates of molecules in water, ωB97M-V's barriers are 13 kJ/mol (17%) off on average, which is over a hundredfold in rate. It orders 49 of 53 clearly different pairs of molecules' rates rightly, but its differences are about as far off as the measured ones are large. Against 19 etch rates of Si, Ge and their compounds, each taken as one site's barrier, it's 27 kJ/mol (30%) off, and orders only 16 of 21 clear pairs rightly, so it doesn't predict selectivities. Its 22 activation energies are 30 kJ/mol (51%) too low on average. No molecule tested an oxidation, fluoride's attack on Si, or any bond of Si or Ge but Si–O, and nothing tested HfO₂, ZrO₂, a low-k film or any III–V compound but AlN. For Si–O bonds, ωB97M-V's barriers are 13 kJ/mol (19%) too high on average for four methylsiloxanes with H₃O⁺ and OH⁻, but 30 (30%) too low against six etch rates of silica. In our own tests, three new searches in place of the one, with an earlier and less thorough way of following them up, moved 102 barriers by 4 kJ/mol (6%) on average, 13 of them by over 10, and by at most 26. Converging and vibrating the structures again in a triple-zeta basis on every atom moved 21 smaller cases' barriers by 1.2 kJ/mol (1.4%) on average, and by at most 4. The forces leave out the grid's response. Adding it, on a finer grid, moved 34 structures' free energies by 0.3 kJ/mol on average (0.4% of a typical barrier), and by at most 3.", "separate_reactants": {"about": "The zero of every level is the cluster alone at 1 mol/L, and the etchant together with its waters at 1 mol/L, each in the continuum.", "cluster": {"centre": "Si2", "centre's_charge": 2.03, "centre's_neighbours": [{"atoms": "Si2–O5", "group": "O(Si), which leaves", "length_ang": 1.601, "bond_order": 0.75, "charge": -1.02, "hydrogen_bonds_accepted": 0}, {"atoms": "Si2–O1", "group": "OH", "length_ang": 1.622, "bond_order": 0.77, "charge": -0.91, "hydrogen_bonds_accepted": 0, "angle_from_the_leaving_atom": 113}, {"atoms": "Si2–O3", "group": "OH", "length_ang": 1.62, "bond_order": 0.77, "charge": -0.91, "hydrogen_bonds_accepted": 0, "angle_from_the_leaving_atom": 109}, {"atoms": "Si2–F4", "group": "F", "length_ang": 1.611, "bond_order": 0.62, "charge": -0.59, "hydrogen_bonds_accepted": 0, "angle_from_the_leaving_atom": 107}], "highest_filled_eV": -11.373, "lowest_empty_eV": 0.613, "imaginary_modes_counted_as_real_per_cm": ["38i"]}, "etchant_with_its_waters": {"molecules": "HF + 2 H₂O", "highest_filled_eV": -11.916}}, "mechanism": "associative: the centre takes a new group, and the bond breaks afterwards", "lowest_path_found": [{"point": "the reactants' complex", "molecules": "Si₂H₅O₃F + HF + 2 H₂O", "free_energy_at_25_C_kJ_per_mol": {"ωB97M-V": 18.5, "PBE0-D3(BJ)": 13.6, "r²SCAN-D4": 11.2, "LC-ωPBE-D3(BJ)": 19.2, "CCSD(T)": 22.2, "ωB97M-V in C-PCM": 23.7}, "energy_without_thermal_terms_by_ωB97M-V_kJ_per_mol": -38.8, "centre": "Si2", "centre's_charge": 2.01, "centre's_neighbours": [{"atoms": "Si2–O5", "group": "O(Si), which leaves", "length_ang": 1.613, "bond_order": 0.73, "charge": -1.02, "hydrogen_bonds_accepted": 0}, {"atoms": "Si2–O1", "group": "OH", "length_ang": 1.618, "bond_order": 0.79, "charge": -0.94, "hydrogen_bonds_accepted": 0, "angle_from_the_leaving_atom": 111}, {"atoms": "Si2–O3", "group": "OH", "length_ang": 1.622, "bond_order": 0.78, "charge": -0.93, "hydrogen_bonds_accepted": 0, "angle_from_the_leaving_atom": 113}, {"atoms": "Si2–F4", "group": "F", "length_ang": 1.606, "bond_order": 0.62, "charge": -0.59, "hydrogen_bonds_accepted": 0, "angle_from_the_leaving_atom": 108}]}, {"point": "saddle 1", "what": "Between the two ends of its descents, Si2–F7 forms, H15 moves from F7 to O8 and H17 moves from O8 to O9.", "unstable_mode_per_cm": "222i", "that_mode_mostly_changes": ["Si2–F7", "F7–H15", "O8–H15"], "free_energy_at_25_C_kJ_per_mol": {"ωB97M-V": 46.2, "PBE0-D3(BJ)": 48.3, "r²SCAN-D4": 36.8, "LC-ωPBE-D3(BJ)": 50.9, "CCSD(T)": 58.1, "ωB97M-V in C-PCM": 56.6}, "energy_without_thermal_terms_by_ωB97M-V_kJ_per_mol": -18.0, "centre": "Si2", "centre's_charge": 1.97, "centre's_neighbours": [{"atoms": "Si2–O5", "group": "O(Si), which leaves", "length_ang": 1.624, "bond_order": 0.73, "charge": -1.02, "hydrogen_bonds_accepted": 0}, {"atoms": "Si2–O1", "group": "OH", "length_ang": 1.653, "bond_order": 0.71, "charge": -0.88, "hydrogen_bonds_accepted": 1, "angle_from_the_leaving_atom": 115}, {"atoms": "Si2–O3", "group": "OH", "length_ang": 1.637, "bond_order": 0.76, "charge": -0.91, "hydrogen_bonds_accepted": 0, "angle_from_the_leaving_atom": 119}, {"atoms": "Si2–F4", "group": "F", "length_ang": 1.641, "bond_order": 0.57, "charge": -0.62, "hydrogen_bonds_accepted": 0, "angle_from_the_leaving_atom": 100}, {"atoms": "Si2–F7", "group": "F", "length_ang": 2.231, "bond_order": 0.19, "charge": -0.61, "hydrogen_bonds_accepted": 1, "angle_from_the_leaving_atom": 83}], "other_changing_bonds": [{"atoms": "F7–H15", "length_ang": 1.245, "bond_order": 0.31}, {"atoms": "O8–H15", "length_ang": 1.118, "bond_order": 0.51}, {"atoms": "O8–H17", "length_ang": 1.028, "bond_order": 0.65}, {"atoms": "O9–H17", "length_ang": 1.542, "bond_order": 0.18}]}, {"point": "intermediate 1", "what": "an adduct", "molecules": "Si₂H₅O₃F₂⁻ + H₃O⁺ + H₂O", "free_energy_at_25_C_kJ_per_mol": {"ωB97M-V": 30.3, "PBE0-D3(BJ)": 31.8, "r²SCAN-D4": 19.4, "LC-ωPBE-D3(BJ)": 34.2, "CCSD(T)": 40.1, "ωB97M-V in C-PCM": 41.9}, "energy_without_thermal_terms_by_ωB97M-V_kJ_per_mol": -42.1, "centre": "Si2", "centre's_charge": 1.96, "centre's_neighbours": [{"atoms": "Si2–O5", "group": "O(Si), which leaves", "length_ang": 1.659, "bond_order": 0.69, "charge": -1.02, "hydrogen_bonds_accepted": 0}, {"atoms": "Si2–O1", "group": "OH", "length_ang": 1.704, "bond_order": 0.63, "charge": -0.85, "hydrogen_bonds_accepted": 1, "angle_from_the_leaving_atom": 121}, {"atoms": "Si2–O3", "group": "OH", "length_ang": 1.685, "bond_order": 0.68, "charge": -0.88, "hydrogen_bonds_accepted": 1, "angle_from_the_leaving_atom": 122}, {"atoms": "Si2–F4", "group": "F", "length_ang": 1.731, "bond_order": 0.48, "charge": -0.65, "hydrogen_bonds_accepted": 0, "angle_from_the_leaving_atom": 91}, {"atoms": "Si2–F7", "group": "F", "length_ang": 1.691, "bond_order": 0.5, "charge": -0.65, "hydrogen_bonds_accepted": 0, "angle_from_the_leaving_atom": 91}]}, {"point": "saddle 2", "what": "Between the two ends of its descents, H15 moves from O8 to O5.", "unstable_mode_per_cm": "518i", "that_mode_mostly_changes": ["O5–H15", "O8–H15"], "free_energy_at_25_C_kJ_per_mol": {"ωB97M-V": 35.8, "PBE0-D3(BJ)": 35.6, "r²SCAN-D4": 24.9, "LC-ωPBE-D3(BJ)": 38.2, "CCSD(T)": 44.5, "ωB97M-V in C-PCM": 42.4}, "energy_without_thermal_terms_by_ωB97M-V_kJ_per_mol": -28.6, "centre": "Si2", "centre's_charge": 1.97, "centre's_neighbours": [{"atoms": "Si2–O5", "group": "O(Si), which leaves", "length_ang": 1.818, "bond_order": 0.45, "charge": -0.92, "hydrogen_bonds_accepted": 1}, {"atoms": "Si2–O1", "group": "OH", "length_ang": 1.673, "bond_order": 0.69, "charge": -0.89, "hydrogen_bonds_accepted": 1, "angle_from_the_leaving_atom": 89}, {"atoms": "Si2–O3", "group": "OH", "length_ang": 1.66, "bond_order": 0.71, "charge": -0.9, "hydrogen_bonds_accepted": 0, "angle_from_the_leaving_atom": 87}, {"atoms": "Si2–F4", "group": "F", "length_ang": 1.701, "bond_order": 0.52, "charge": -0.64, "hydrogen_bonds_accepted": 0, "angle_from_the_leaving_atom": 178}, {"atoms": "Si2–F7", "group": "F", "length_ang": 1.637, "bond_order": 0.59, "charge": -0.6, "hydrogen_bonds_accepted": 0, "angle_from_the_leaving_atom": 88}], "other_changing_bonds": [{"atoms": "O5–H15", "length_ang": 1.22, "bond_order": 0.4}, {"atoms": "O8–H15", "length_ang": 1.196, "bond_order": 0.43}]}, {"point": "intermediate 2", "what": "an adduct", "molecules": "Si₂H₆O₃F₂ + 2 H₂O", "free_energy_at_25_C_kJ_per_mol": {"ωB97M-V": 35.2, "PBE0-D3(BJ)": 38.2, "r²SCAN-D4": 29.5, "LC-ωPBE-D3(BJ)": 39.9, "CCSD(T)": 41.2, "ωB97M-V in C-PCM": 38.5}, "energy_without_thermal_terms_by_ωB97M-V_kJ_per_mol": -33.7, "centre": "Si2", "centre's_charge": 1.98, "centre's_neighbours": [{"atoms": "Si2–O5", "group": "OH(Si), which leaves", "length_ang": 1.874, "bond_order": 0.4, "charge": -0.85, "hydrogen_bonds_accepted": 0}, {"atoms": "Si2–O1", "group": "OH", "length_ang": 1.664, "bond_order": 0.7, "charge": -0.89, "hydrogen_bonds_accepted": 1, "angle_from_the_leaving_atom": 88}, {"atoms": "Si2–O3", "group": "OH", "length_ang": 1.653, "bond_order": 0.72, "charge": -0.9, "hydrogen_bonds_accepted": 0, "angle_from_the_leaving_atom": 85}, {"atoms": "Si2–F4", "group": "F", "length_ang": 1.629, "bond_order": 0.6, "charge": -0.6, "hydrogen_bonds_accepted": 0, "angle_from_the_leaving_atom": 87}, {"atoms": "Si2–F7", "group": "F", "length_ang": 1.684, "bond_order": 0.54, "charge": -0.63, "hydrogen_bonds_accepted": 0, "angle_from_the_leaving_atom": 178}]}, {"point": "saddle 3", "what": "Between the two ends of its descents, Si2–O5 breaks.", "unstable_mode_per_cm": "134i", "that_mode_mostly_changes": ["Si2–O5"], "free_energy_at_25_C_kJ_per_mol": {"ωB97M-V": 35.6, "PBE0-D3(BJ)": 43.8, "r²SCAN-D4": 34.8, "LC-ωPBE-D3(BJ)": 45.3, "CCSD(T)": 40.4, "ωB97M-V in C-PCM": 39.5}, "energy_without_thermal_terms_by_ωB97M-V_kJ_per_mol": -28.4, "centre": "Si2", "centre's_charge": 2.0, "centre's_neighbours": [{"atoms": "Si2–O5", "group": "OH(Si), which leaves", "length_ang": 2.236, "bond_order": 0.22, "charge": -0.86, "hydrogen_bonds_accepted": 0}, {"atoms": "Si2–O1", "group": "OH", "length_ang": 1.64, "bond_order": 0.73, "charge": -0.9, "hydrogen_bonds_accepted": 0, "angle_from_the_leaving_atom": 78}, {"atoms": "Si2–O3", "group": "OH", "length_ang": 1.615, "bond_order": 0.8, "charge": -0.93, "hydrogen_bonds_accepted": 0, "angle_from_the_leaving_atom": 87}, {"atoms": "Si2–F4", "group": "F", "length_ang": 1.643, "bond_order": 0.57, "charge": -0.62, "hydrogen_bonds_accepted": 0, "angle_from_the_leaving_atom": 175}, {"atoms": "Si2–F7", "group": "F", "length_ang": 1.614, "bond_order": 0.61, "charge": -0.59, "hydrogen_bonds_accepted": 0, "angle_from_the_leaving_atom": 81}]}, {"point": "the products' complex", "molecules": "SiH₂O₂F₂ + SiH₄O + 2 H₂O", "free_energy_at_25_C_kJ_per_mol": {"ωB97M-V": 13.1, "PBE0-D3(BJ)": 10.6, "r²SCAN-D4": 6.1, "LC-ωPBE-D3(BJ)": 18.1, "CCSD(T)": 13.6, "ωB97M-V in C-PCM": 16.1}, "energy_without_thermal_terms_by_ωB97M-V_kJ_per_mol": -45.0, "centre": "Si2", "centre's_charge": 2.06, "centre's_neighbours": [{"atoms": "Si2–O5", "group": "OH(Si), which leaves", "length_ang": 3.57, "bond_order": 0, "charge": -0.89, "hydrogen_bonds_accepted": 1}, {"atoms": "Si2–O1", "group": "OH", "length_ang": 1.607, "bond_order": 0.81, "charge": -0.94, "hydrogen_bonds_accepted": 0}, {"atoms": "Si2–O3", "group": "OH", "length_ang": 1.6, "bond_order": 0.83, "charge": -0.94, "hydrogen_bonds_accepted": 0}, {"atoms": "Si2–F4", "group": "F", "length_ang": 1.603, "bond_order": 0.63, "charge": -0.59, "hydrogen_bonds_accepted": 0}, {"atoms": "Si2–F7", "group": "F", "length_ang": 1.604, "bond_order": 0.63, "charge": -0.58, "hydrogen_bonds_accepted": 0}]}], "barrier": {"at_25_C_kJ_per_mol": {"ωB97M-V": 46.2, "PBE0-D3(BJ)": 48.3, "r²SCAN-D4": 36.8, "LC-ωPBE-D3(BJ)": 50.9, "CCSD(T)": 58.1, "ωB97M-V in C-PCM": 56.6}, "range_over_the_methods_kJ_per_mol": 21.3, "that_range_as_percent_of_ωB97M-V's_barrier": 46, "by_ωB97M-V_it_runs": "from the separate reactants to saddle 1", "its_parts_by_ωB97M-V_kJ_per_mol": {"energy_in_a_vacuum": -27.7, "the_continuum": 9.7, "zero_point_energy": 9.3, "thermal_enthalpy": -4.6, "minus_T_times_entropy": 59.4}, "the_same_rise_by_the_structures'_B3LYP-D4_kJ_per_mol": 54.1}, "rates": [{"celsius": 25, "barrier_by_ωB97M-V_kJ_per_mol": 46.2, "log10_of_the_rate_per_second_with_1_mol_per_L_of_etchant": {"ωB97M-V": 4.7, "PBE0-D3(BJ)": 4.3, "r²SCAN-D4": 6.3, "LC-ωPBE-D3(BJ)": 3.9, "CCSD(T)": 2.6, "ωB97M-V in C-PCM": 2.9}, "log10_of_the_dilute_rate_constant_from_the_separate_reactants_by_ωB97M-V_L_per_mol_s": 4.7}, {"celsius": 80, "barrier_by_ωB97M-V_kJ_per_mol": 57.1, "log10_of_the_rate_per_second_with_1_mol_per_L_of_etchant": {"ωB97M-V": 4.4, "PBE0-D3(BJ)": 4.1, "r²SCAN-D4": 5.8, "LC-ωPBE-D3(BJ)": 3.7, "CCSD(T)": 2.7, "ωB97M-V in C-PCM": 2.9}}], "net_reaction": {"about": "That bond's reaction with the neutral reagent, between separate molecules in the continuum with no explicit water, each at 1 mol/L but for water, which is pure. Against eight measured equilibria, ωB97M-V's net reactions are 28 kJ/mol (109%) too favourable for the four in which HF replaces a borate's OH, and 6 (47%) off on average for the rest. Against the NBS tables (Wagman et al., J. Phys. Chem. Ref. Data 11, Suppl. 2, 1982), ωB97M-V in SMD hydrates a lone HF 14 kJ/mol (43%) too weakly, and a water 4 kJ/mol (16%) too strongly, which by itself makes the side with HF too high.", "smiles": "F + O[Si](O)(F)O[SiH3] >> O[SiH3] + O[Si](O)(F)F", "free_energy_at_25_C_kJ_per_mol": {"ωB97M-V": -25.3, "PBE0-D3(BJ)": -23.9, "r²SCAN-D4": -28.9, "LC-ωPBE-D3(BJ)": -22.0, "CCSD(T)": -24.2, "ωB97M-V in C-PCM": -21.9}, "energy_without_thermal_terms_by_ωB97M-V_kJ_per_mol": -19.7}, "other_saddles_or_held_points": {"about": "These are the structures' own B3LYP-D4 energies, with no thermal terms, above the reactants' complex. None is on the paths above.", "list": [{"between": ["the products' complex", "intermediate 1"], "is_a_saddle": true, "energy_kJ_per_mol": 50.6, "changing_bonds_ang": ["Si–O 1.89", "O–H 1.23", "O–H 1.20"]}, {"between": ["the reactants' complex", "an adduct"], "is_a_saddle": true, "energy_kJ_per_mol": 50.7, "changing_bonds_ang": ["Si–F 2.11", "F–H 1.30", "O–H 1.09"]}, {"between": ["intermediate 2", "an adduct"], "is_a_saddle": true, "energy_kJ_per_mol": 51.1, "changing_bonds_ang": ["O–H 1.61", "O–H 1.38", "O–H 1.09"]}, {"between": ["an adduct", "an adduct"], "is_a_saddle": true, "energy_kJ_per_mol": 53.4, "changing_bonds_ang": ["Si–O 2.77"]}]}, "starts_in_the_search": 10701, "series": ["Si–OSiH₃, with OH or F on the centre, in which what changes is the number of F groups on the centre", "Si(OH)₂F–OSiH₃ with each etchant"], "structures_ang": {"the separate cluster": ["O -0.941 -0.602 2.108", "Si -0.196 0.343 1.020", "O 1.367 0.497 1.417", "F -0.907 1.789 1.046", "O -0.298 -0.211 -0.478", "Si 0.208 -0.415 -2.037", "H -1.900 -0.738 2.070", "H 1.624 0.772 2.311", "H -0.472 0.583 -2.893", "H -0.159 -1.785 -2.459", "H 1.676 -0.231 -2.105"], "the reactants' complex": ["O -1.593 -1.649 0.000", "Si -1.492 -0.569 -1.200", "O -0.436 -0.963 -2.366", "F -2.912 -0.579 -1.951", "O -1.253 0.914 -0.610", "Si -0.356 2.288 -0.450", "F 2.054 -1.197 -1.412", "O -0.221 -0.851 2.184", "O 2.137 -0.470 0.874", "H -1.145 -1.421 0.855", "H 0.505 -1.085 -2.100", "H -1.215 3.448 -0.779", "H 0.806 2.237 -1.367", "H 0.111 2.386 0.952", "H 2.078 -0.871 -0.433", "H -0.134 -1.473 2.926", "H -0.589 -0.040 2.572", "H 1.277 -0.573 1.359", "H 2.377 0.468 0.947"], "saddle 1": ["O -0.757 1.159 -1.221", "Si -1.483 -0.294 -0.911", "O -1.479 -1.456 -2.065", "F -3.053 0.150 -1.089", "O -1.502 -0.733 0.652", "Si -0.569 -1.460 1.805", "F 0.641 -0.964 -0.786", "O 2.458 0.350 -0.041", "O 1.020 2.392 0.491", "H -1.356 1.844 -1.559", "H -0.618 -1.885 -2.187", "H -0.135 -2.808 1.373", "H 0.605 -0.625 2.144", "H -1.429 -1.591 3.005", "H 1.623 -0.288 -0.424", "H 3.065 0.553 -0.773", "H 1.996 1.227 0.231", "H 0.699 2.391 1.406", "H 0.276 2.038 -0.052"], "intermediate 1": ["O 0.499 -0.146 1.337", "Si -0.542 -0.133 -0.012", "O 0.157 -0.060 -1.543", "F -0.491 -1.864 -0.047", "O -2.188 -0.150 0.193", "Si -3.336 -1.327 0.286", "F -0.506 1.556 0.051", "O 2.443 1.451 -1.402", "O 2.539 1.338 1.095", "H 1.700 0.751 1.283", "H 0.321 -0.928 -1.940", "H -3.109 -2.216 1.452", "H -3.379 -2.144 -0.952", "H -4.641 -0.643 0.453", "H 1.636 0.903 -1.585", "H 2.387 2.218 1.484", "H 3.181 0.988 -1.830", "H 2.577 1.440 0.039", "H 0.750 -1.034 1.637"], "saddle 2": ["O 1.436 0.855 -0.318", "Si 1.207 -0.270 0.898", "O 0.778 0.129 2.452", "F 2.865 -0.300 1.278", "O -0.570 -0.283 0.512", "Si -1.819 0.354 1.431", "F 1.270 -1.839 0.437", "O -1.182 -1.109 -1.672", "O 0.395 0.569 -2.853", "H 2.361 1.132 -0.414", "H 1.513 0.275 3.065", "H -1.551 1.766 1.778", "H -3.008 0.278 0.549", "H -2.062 -0.451 2.646", "H -0.881 -0.743 -0.574", "H -0.879 -2.023 -1.809", "H -0.626 -0.511 -2.277", "H 0.802 0.796 -1.981", "H -0.050 1.377 -3.151"], "intermediate 2": ["O -1.230 -0.998 -0.562", "Si -0.710 -0.865 1.013", "O 0.403 -1.885 1.687", "F -1.126 0.511 1.780", "O 0.784 0.065 0.369", "Si 2.365 -0.523 0.200", "F -2.036 -1.688 1.646", "O -1.475 1.211 -2.248", "O 0.336 2.313 -0.619", "H -2.056 -1.497 -0.658", "H 0.047 -2.657 2.150", "H 3.017 -0.635 1.519", "H 3.044 0.505 -0.619", "H 2.336 -1.816 -0.510", "H -1.455 0.393 -1.700", "H -2.389 1.529 -2.196", "H 0.597 1.035 -0.013", "H -0.391 2.079 -1.261", "H -0.060 2.923 0.023"], "saddle 3": ["O -2.035 -1.149 -1.258", "Si -0.495 -0.875 -1.751", "O 0.111 0.614 -1.914", "F -0.658 -1.233 -3.347", "O -0.328 -0.565 0.457", "Si -1.584 -0.040 1.432", "F 0.571 -2.034 -1.403", "O 2.144 -0.095 1.356", "O 1.130 2.156 0.038", "H -2.678 -1.342 -1.958", "H 0.440 1.157 -1.149", "H -2.503 -1.160 1.725", "H -0.971 0.448 2.691", "H -2.312 1.063 0.768", "H 0.599 -0.463 0.806", "H 2.862 -0.616 0.961", "H 2.275 -0.159 2.316", "H 1.778 2.778 -0.329", "H 1.654 1.514 0.562"], "the products' complex": ["O 1.194 -1.568 1.145", "Si 0.402 -0.913 2.381", "O -0.662 0.227 2.025", "F 1.420 -0.268 3.438", "O 1.269 0.047 -0.948", "Si 1.440 1.684 -0.702", "F -0.257 -2.125 3.197", "O -2.305 0.028 0.010", "O -0.909 -0.838 -2.240", "H 1.292 -1.011 0.321", "H -1.288 0.149 1.235", "H 2.138 1.837 0.595", "H 2.254 2.290 -1.784", "H 0.113 2.342 -0.661", "H 0.510 -0.274 -1.506", "H -1.854 -0.265 -0.815", "H -2.693 0.891 -0.204", "H -0.932 -1.797 -2.392", "H -1.133 -0.436 -3.095"]}, "run_times": ["search by a learned potential (OrbMol-v2) plus a model of solvation, 3 runs (8 to 19 atoms): 97 to 1,198 s each on 16 vCPUs (AMD EPYC, Intel Xeon).", "convergence of saddles, with the descents to their ends, by B3LYP-D4 in C-PCM water, in PySCF, 8 runs (19 atoms): 212 to 545 s each on 8 vCPUs (AMD EPYC).", "relaxation of the lowest candidates by B3LYP-D4 in C-PCM water, in PySCF, 4 runs (19 atoms): 219 to 257 s each on 8 vCPUs (AMD EPYC).", "vibrations by B3LYP-D4 in C-PCM water, in PySCF, 7 runs (19 atoms): 253 to 382 s each on 16 vCPUs (AMD EPYC, Intel Xeon).", "def2-TZVPD single points in PySCF, in four functionals in SMD water, and in ωB97M-V also in C-PCM and a vacuum, 16 runs (2 to 19 atoms): 11 to 823 s each on 4 vCPUs (AMD EPYC, Intel Xeon).", "relaxation of the lowest candidates by B3LYP-D4 in C-PCM water, in PySCF, 5 runs (2 to 11 atoms): 12 to 236 s each on 4 vCPUs (AMD EPYC).", "vibrations by B3LYP-D4 in C-PCM water, in PySCF, 5 runs (2 to 11 atoms): 7 to 245 s each on 4 vCPUs (AMD EPYC).", "search by a learned potential (OrbMol-v2) plus a model of solvation, 3 runs (2 to 7 atoms): 11 to 118 s each on 4 vCPUs (AMD EPYC)."]}